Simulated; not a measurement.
{"material": "amorphous Zr₉₂Hf₈ oxide", "family": "amorphous high-κ oxides", "design": {"base": "Zr", "second": "Hf", "second_percent": 8, "third": null, "third_percent": 0, "fourth": null, "fourth_percent": 0, "nitrogen": 0}, "nominal_atomic_percent": {"Hf": 2.67, "O": 66.67, "Zr": 30.67}, "method": "One cell of this glass, which learned potentials quenched from the melt and DFT then relaxed. One cell's values scatter about the glass's. Springs kept the hot anions from pairing. So fast a quench leaves more disorder than a real glass has, and the composition may really crystallise or unmix. VASP then calculated the cells in r²SCAN+rVV10 at one k-point, without spin. A cell counts as relaxed if no force is over 0.15 eV/Å. A learned potential proposes how the ions follow a strain or a field, and directions in which it slides are pinned. That can leave one cell's modulus a fifth too high. The moduli are Voigt's averages, an upper bound. Neighbours are counted within 1.32 times the cation's usual distance to its three nearest anions, and their means are over the cations. The mean bond length averages each kind of bond's median. The formation energy is from the elements' crystals and molecules, whose runs had their own cutoff and k-meshes, with no correction. The electrons' responses are plain r²SCAN's. The spectrum is of independent electrons on a finer mesh, with the empty bands raised by HSE06's shift. Tauc's line is fitted where α is 30,000 to 200,000 per cm, and no gap is given where it ends well below the cells' lowest transitions. The index is at 633 nm, from ε∞ in a finite field, with that spectrum's dispersion.", "check_against_measurements": {"summary": "Against measurements on dense films and bulk glasses of oxides and oxynitrides, this method's mean error, and its root-mean-square error in a change, were: density 1% low and 5% (45 cases); Young's modulus 18% low and 21% (29 cases); index 1% high and 3% (34 cases); dielectric constant κ 3% low and 37% (76 cases); Tauc gap 13% low and 23% (31 cases, and 1 with no value). Over amorphous materials of all sorts, they were 1% high and 2% for 50 bond lengths, and 1% high and 13% for 53 coordination numbers. No formation energy or thermal conductivity was compared.", "properties": {"density": {"bar": "met", "least_change_taken_as_resolved": "12%"}, "Young's modulus": {"bar": "missed, with an error in a change of 21% (23% among films), against a bar of 11% and 64% for predicting no change", "least_change_taken_as_resolved": "26%"}, "refractive index": {"bar": "missed, with an error in a change of 4.1% among films, against a bar of 3.5% and 19% for predicting no change", "least_change_taken_as_resolved": "7%"}, "dielectric constant κ": {"bar": "missed, with an error in a change of 37% (45% among films), against a bar of 15% and 90% for predicting no change", "least_change_taken_as_resolved": "57%"}, "Tauc gap": {"bar": "missed, with an error in a change of 23%, against a bar of 9% and 39% for predicting no change", "least_change_taken_as_resolved": "26%"}, "mean bond length": {"bar": "missed, with an error in a change of 2.7% among films, against a bar of 2% and 22% for predicting no change", "least_change_taken_as_resolved": "4%"}, "mean coordination number": {"bar": "missed, with an error in a change of 13% (15% among films), against a bar of 10% and 69% for predicting no change", "least_change_taken_as_resolved": "17%"}}}, "known_limit": "In the comparison with measurements, five of nine films with much La or Zr had a calculated κ of 1.6 to 1.8 times the measured one, though two of LaLuO₃ had a third too little. So a rise in κ that comes from adding either may not be real.", "atoms_in_the_cell": {"Hf": 3, "O": 66, "Zr": 30}, "density_g_per_cm3": 6.014, "youngs_modulus_gpa": 161.298, "mean_coordination": 6.606, "mean_bond_length_angstrom": 2.126, "formation_energy_ev_per_atom": -3.685, "static_dielectric_constant": 26.113, "refractive_index": 2.217, "tauc_gap_ev": 5.123, "bulk_modulus_gpa": 139.002, "shear_modulus_gpa": 61.725, "electronic_dielectric_constant": 4.747, "hse06_gap_between_levels_at_gamma_ev": 5.114, "failures": [], "structure_from_the_learned_potential": {"cubic_cell_side_angstrom": 10.622, "positions_angstrom": {"Hf": [[10.504, 7.465, 5.971], [9.908, 7.272, 2.687], [8.139, 3.988, 2.055]], "O": [[7.176, 2.207, 1.988], [9.555, 5.786, 6.908], [4.452, 7.645, 6.979], [7.863, 1.073, 5.577], [6.088, 0.724, 7.872], [2.871, 4.052, 4.159], [6.391, 4.864, 1.664], [7.475, 7.953, 0.516], [7.195, 0.074, 3.222], [1.443, 6.233, 5.209], [4.959, 4.84, 8.064], [3.835, 8.478, 4.174], [7.65, 6.017, 9.109], [0.893, 5.789, 2.735], [7.53, 3.551, 7.23], [7.289, 3.922, 4.02], [0.704, 7.152, 7.822], [8.328, 8.515, 2.852], [9.164, 0.217, 0.831], [6.738, 9.255, 5.668], [5.539, 8.811, 2.017], [9.939, 3.359, 8.145], [10.466, 7.976, 0.8], [10.015, 3.598, 2.722], [1.5, 3.07, 1.511], [8.901, 0.819, 8.262], [3.966, 3.729, 0.199], [6.085, 0.327, 0.288], [9.073, 5.82, 1.467], [3.354, 10.08, 7.911], [9.58, 3.612, 5.343], [1.41, 3.817, 6.378], [5.207, 3.377, 5.495], [8.949, 9.046, 9.064], [3.527, 9.643, 0.296], [1.959, 0.222, 2.929], [3.655, 1.358, 1.471], [4.232, 1.566, 9.553], [4.946, 2.969, 2.823], [1.607, 3.993, 9.68], [3.272, 7.58, 9.412], [3.616, 2.686, 7.385], [1.474, 8.978, 6.108], [6.245, 8.81, 8.658], [2.333, 8.283, 2.203], [4.208, 5.974, 5.049], [2.635, 5.613, 7.832], [1.225, 1.384, 8.871], [6.752, 6.432, 6.448], [9.222, 3.38, 0.342], [0.003, 8.593, 4.111], [0.411, 0.931, 6.367], [0.957, 0.769, 0.582], [9.337, 6.277, 4.447], [9.171, 9.037, 6.318], [1.89, 6.147, 0.337], [6.374, 6.579, 3.703], [4.127, 6.039, 2.384], [5.203, 6.368, 10.31], [9.895, 0.44, 3.745], [4.745, 0.643, 3.706], [2.795, 0.895, 5.291], [1.084, 9.265, 9.291], [6.601, 3.087, 9.699], [1.059, 2.246, 3.949], [10.088, 5.507, 9.694]], "Zr": [[3.111, 2.028, 3.468], [7.453, 9.897, 1.371], [5.948, 6.874, 1.496], [2.715, 6.799, 3.593], [7.624, 9.927, 7.564], [8.099, 5.106, 5.651], [8.492, 9.729, 4.469], [3.399, 5.366, 9.808], [9.04, 7.314, 10.037], [4.826, 10.219, 9.382], [8.397, 4.079, 9.195], [0.405, 4.727, 0.86], [5.481, 7.762, 5.176], [2.546, 8.114, 7.618], [2.389, 1.119, 7.241], [10.32, 0.054, 9.653], [0.638, 5.007, 7.962], [5.419, 2.37, 0.746], [5.676, 2.743, 7.863], [1.929, 8.237, 0.195], [1.061, 10.462, 4.716], [5.263, 4.776, 3.692], [3.819, 9.836, 2.353], [5.85, 6.709, 8.303], [0.045, 1.56, 2.189], [9.389, 2.058, 6.622], [2.37, 2.156, 10.465], [3.407, 4.436, 6.274], [0.667, 4.237, 4.361], [6.413, 1.77, 3.988]]}}, "structure_relaxed_by_dft": {"cubic_cell_side_angstrom": 10.612, "positions_angstrom": {"Hf": [[10.487, 7.448, 5.965], [9.906, 7.264, 2.684], [8.132, 3.983, 2.061]], "O": [[7.189, 2.196, 1.988], [9.543, 5.77, 6.904], [4.449, 7.659, 6.974], [7.859, 1.064, 5.57], [6.081, 0.73, 7.869], [2.87, 4.066, 4.147], [6.369, 4.825, 1.653], [7.474, 7.946, 0.502], [7.186, 0.063, 3.216], [1.441, 6.218, 5.214], [4.943, 4.842, 8.064], [3.832, 8.476, 4.164], [7.645, 6.018, 9.099], [0.891, 5.783, 2.728], [7.523, 3.547, 7.217], [7.286, 3.911, 4.014], [0.683, 7.15, 7.823], [8.313, 8.493, 2.849], [9.164, 0.219, 0.828], [6.737, 9.24, 5.668], [5.536, 8.795, 2.014], [9.933, 3.348, 8.14], [10.452, 7.98, 0.804], [10.01, 3.59, 2.718], [1.521, 3.058, 1.521], [8.893, 0.829, 8.251], [3.96, 3.729, 0.211], [6.074, 0.329, 0.293], [9.053, 5.816, 1.466], [3.332, 10.084, 7.912], [9.568, 3.611, 5.342], [1.412, 3.802, 6.377], [5.206, 3.395, 5.497], [8.933, 9.049, 9.048], [3.515, 9.649, 0.291], [1.941, 0.235, 2.908], [3.662, 1.352, 1.47], [4.249, 1.588, 9.54], [4.946, 2.955, 2.825], [1.608, 3.987, 9.676], [3.289, 7.575, 9.413], [3.611, 2.691, 7.367], [1.485, 8.948, 6.083], [6.23, 8.812, 8.654], [2.313, 8.287, 2.21], [4.198, 5.979, 5.043], [2.624, 5.622, 7.833], [1.227, 1.389, 8.855], [6.744, 6.436, 6.452], [9.226, 3.375, 0.345], [10.607, 8.575, 4.11], [0.408, 0.916, 6.349], [0.97, 0.76, 0.569], [9.332, 6.26, 4.44], [9.166, 9.015, 6.311], [1.881, 6.148, 0.341], [6.376, 6.555, 3.7], [4.123, 6.033, 2.375], [5.21, 6.353, 10.316], [9.89, 0.424, 3.732], [4.74, 0.639, 3.711], [2.789, 0.894, 5.271], [1.085, 9.251, 9.274], [6.602, 3.088, 9.696], [1.047, 2.243, 3.959], [10.078, 5.494, 9.688]], "Zr": [[3.099, 2.033, 3.462], [7.446, 9.889, 1.361], [5.975, 6.859, 1.502], [2.708, 6.788, 3.587], [7.615, 9.925, 7.553], [8.079, 5.101, 5.645], [8.484, 9.716, 4.462], [3.398, 5.367, 9.815], [9.045, 7.309, 10.015], [4.819, 10.216, 9.362], [8.389, 4.074, 9.188], [0.411, 4.704, 0.864], [5.468, 7.76, 5.174], [2.53, 8.115, 7.623], [2.378, 1.134, 7.219], [10.314, 0.063, 9.636], [0.634, 5.001, 7.962], [5.431, 2.386, 0.747], [5.662, 2.747, 7.857], [1.926, 8.239, 0.203], [1.061, 10.439, 4.705], [5.243, 4.761, 3.686], [3.821, 9.837, 2.347], [5.838, 6.718, 8.304], [0.053, 1.542, 2.184], [9.379, 2.059, 6.615], [2.386, 2.151, 10.457], [3.399, 4.454, 6.277], [0.659, 4.23, 4.358], [6.413, 1.761, 3.989]]}}, "run_times": ["melt and quench on the learned potential PET-MAD-S 1.6 (with VASP's single points, to correct its pressure), 6 runs (99 to 102 atoms): 4,751 to 11,082 s each on 4 vCPUs (AMD EPYC).", "r²SCAN+rVV10 relaxation in VASP, 6 runs (99 to 102 atoms): 320 to 916 s each on 16 vCPUs (AMD EPYC).", "r²SCAN response to a field in VASP, 4 runs (99 to 102 atoms): 1,054 to 2,153 s each on 16 vCPUs (AMD EPYC, Intel Xeon).", "r²SCAN+rVV10 force constants in VASP, 4 runs (99 to 102 atoms): 506 to 771 s each on 16 vCPUs (AMD EPYC).", "r²SCAN+rVV10 elastic constants in VASP, with no result: 1,333 s on 16 vCPUs (Intel Xeon).", "HSE06 levels in VASP, 4 runs (99 to 102 atoms): 267 to 360 s each on 16 vCPUs (AMD EPYC, Intel Xeon).", "r²SCAN optical spectrum in VASP, 4 runs (99 to 102 atoms): 689 to 973 s each on 16 vCPUs (AMD EPYC, Intel Xeon).", "r²SCAN+rVV10 elastic constants in VASP, 5 runs (99 to 102 atoms): 815 to 4,651 s each on 16 vCPUs (AMD EPYC)."]}